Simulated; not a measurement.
{"formula": "GdAl3(BO3)4", "space_group": "C2", "property": "effective masses", "method": {"name": "r²SCAN without spin–orbit coupling or phonons, as the bare bands' conductivity masses, averaged over each edge's carriers at 300 K", "program": "The DFT code and BoltzTraP2 26.3.1"}, "notes": ["A carrier's mass is the harmonic mean over directions.", "The distance to the next band is the least at one k-point, among the states within 0.1 eV of the edge.", "A density-of-states mass is that of one band with both spins which would hold as many carriers.", "Spin–orbit coupling on its heavy atoms can change the masses markedly.", "The moments are held in their order, which a real crystal may have lost at 300 K. Another order, even of nearly the same energy, can halve or double a heavy mass.", "Values are capped at 50 mₑ. A heavier mass is only rough, and the interpolation's noise can make it far too light.", "Coordinates of k are in the reciprocal axes of the conventional cell.", "The remaining notes are on the crystal's structure and ground state.", "The gap in r²SCAN is typically 20 to 30% too narrow, by our tests.", "r²SCAN can choose the wrong magnetic order, or give one to a crystal that really has none."], "caution": "Some of these results are doubtful; see the notes after them.", "values": {"electron_mass_mₑ": "over 50", "electron_masses_by_direction_mₑ": {"at 2° from a": "over 50", "along b": "over 50", "at 2° from the normal to the ab plane": "over 50"}, "electron_density_of_states_mass_mₑ": 28, "effective_density_of_conduction_states_at_300_K_per_cm3": 3.7e+21, "conduction_bottom_at": "near k = (0.52, 0, −0.3)", "distance_to_the_next_conduction_band_of_its_spin_eV": 0.0, "distance_to_the_conduction_bottom_of_the_other_spin_eV": 1.29, "hole_mass_mₑ": 32, "hole_masses_by_direction_mₑ": {"along b": 15, "at 27° from the normal to the bc plane": "over 50", "at 3° from [10−1]": "over 50"}, "hole_density_of_states_mass_mₑ": 12, "effective_density_of_valence_states_at_300_K_per_cm3": 1e+21, "valence_top_at": "zone-boundary point k = (0, 1, 0)", "distance_to_the_next_valence_band_of_its_spin_eV": 0.0, "distance_to_the_valence_top_of_the_other_spin_eV": 0.02}, "structure": {"cell": {"a": 7.22, "b": 9.321, "c": 16.18, "beta": 90.5}, "sites": [["Gd", "2a", 0, -0.0028, 0], ["Gd", "4c", 0.1702, 0.9265, 0.668], ["Al", "2a", 0, 0.5504, 0], ["Al", "4c", 0.0376, 0.2111, 0.8143], ["Al", "4c", 0.1299, 0.7127, 0.8523], ["Al", "4c", 0.1673, 0.3723, 0.6656], ["Al", "4c", 0.2034, 0.705, 0.4813], ["B", "2b", 0, 0.4279, 0.5], ["B", "2b", 0, 0.9845, 0.5], ["B", "4c", 0.035, 0.6488, 0.3145], ["B", "4c", 0.1301, 0.1486, 0.3524], ["B", "4c", 0.1666, 0.4904, 0.1634], ["B", "4c", 0.1658, 0.9331, 0.1699], ["B", "4c", 0.2026, 0.2746, 0.9814], ["O", "2b", 0, 0.5762, 0.5], ["O", "2b", 0, 0.8363, 0.5], ["O", "4c", 0.008, 0.2252, 0.3031], ["O", "4c", 0.0231, 0.5041, 0.3255], ["O", "4c", 0.0316, 0.8654, 0.1234], ["O", "4c", 0.0379, 0.5654, 0.1177], ["O", "4c", 0.0686, 0.7246, 0.7411], ["O", "4c", 0.0983, 0.2002, 0.9255], ["O", "4c", 0.1248, 0.3535, 0.5492], ["O", "4c", 0.1396, 0.0035, 0.3414], ["O", "4c", 0.1387, 0.053, 0.5423], ["O", "4c", 0.1592, 0.7236, 0.3635], ["O", "4c", 0.1645, 0.3422, 0.1678], ["O", "4c", 0.1683, 0.0815, 0.1659], ["O", "4c", 0.1748, 0.6976, 0.9699], ["O", "4c", 0.192, 0.4192, 0.9936], ["O", "4c", 0.1989, 0.0586, 0.7906], ["O", "4c", 0.2064, 0.3577, 0.784], ["O", "4c", 0.2342, 0.2243, 0.4079]], "relaxed_in": "r²SCAN", "starting_structure": "a measured one from the Crystallography Open Database"}, "ground_state": {"method": "r²SCAN", "program": "dft", "energy_above_hull_meV_per_atom": 0, "magnetic_order": "ferromagnetic", "kind_of_order_is_decided_in_this_method": false}, "notes_on_the_results": {"notes": ["Electrons, whose edge lies at a point near k = (0.52, 0, −0.3): 300 mₑ at 2° from a, 440 along b and 1100 at 2° from the normal to the ab plane, with a harmonic mean of 460. Their density-of-states mass, that of one band with both spins which would hold as many carriers as all their valleys do, is 27.8 mₑ. At the edge's own wavevector, the next band of its spin lies 0.01 eV higher. Among the states within 0.1 eV of the edge, that vertical distance falls to zero. The other spin's edge lies about 1.29 eV higher.", "Holes, whose edge lies at the zone-boundary point k = (0, 1, 0): 15.0 mₑ along b, 56 at 27° from the normal to the bc plane and 120 at 3° from [10−1], with a harmonic mean of 32.3. Their density-of-states mass, that of one band with both spins which would hold as many carriers as all their valleys do, is 11.9 mₑ. At the edge's own wavevector, the next band of its spin lies 0.06 eV lower. Among the states within 0.1 eV of the edge, that vertical distance falls to zero. The other spin's edge lies about 0.02 eV lower.", "HSE06 puts the conduction bottom at zone-boundary point k = (0, 0, 0.5), so the electrons' masses may differ from these.", "The conduction bottom is probably gadolinium's empty 4f level, as it chiefly was in 161 of the 162 similar crystals with such heavy electrons whose edges we analysed. The electrons' masses then depend strongly on where that level falls, and in one repeat a second code's was nearly three times as heavy.", "The remaining notes are on the crystal's structure and ground state.", "The magnetic order is undecided, since the lowest states are too close to rank with confidence."], "on_the_method": {"known_error": "We have no test on magnets or on bands as narrow as its electrons' and holes', whose masses depend strongly on the functional, and whose real carriers often hop as small polarons."}}, "run_times": {"this_property": ["r²SCAN single point with band energies, 7 runs (60 atoms, 100 k-points, spin-polarised): from 84 s (bands at 32 k-points) to 4.5 min (bands at 160 k-points) on 16 vCPUs (AMD EPYC), summing to 22 min.", "BoltzTraP2, band interpolation and Boltzmann transport (60 atoms, 39 bands, 167 irreducible k-points): 7 s on 4 vCPUs (AMD EPYC).", "Together these used 5.9 vCPU-hours."]}}